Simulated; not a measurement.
{"formula": "MgCu7", "space_group": "Fm-3m", "property": "electric field gradients and quadrupole couplings", "method": {"name": "r²SCAN", "program": "dft", "known_error": "In our tests on 74 crystals, 83 quadrupole couplings of various elements lay typically 10% from the measured ones, and within 25% four times in five, though small ones can be far off."}, "notes": ["The gradients are for atoms at rest. Vzz is the tensor's principal value of largest size. A coupling is the size of eQVzz/h, for the isotope's tabulated quadrupole moment Q (Stone, IAEA, INDC(NDS)-0833, 2021). A site's number counts its element's sites in the structure's order."], "structure": {"cell": {"a": 7.293}, "sites": [["Mg", "4a", 0, 0, 0], ["Cu", "4b", 0.5, 0.5, 0.5], ["Cu", "24d", 0, 0.25, 0.25]], "relaxed_in": "r²SCAN", "starting_structure": "a calculated one from the Alexandria database"}, "values": {"sites": {"Mg": {"Vzz_1e21_V_per_m2": 0.0}, "Cu1": {"Vzz_1e21_V_per_m2": 0.0}, "Cu2": {"Vzz_1e21_V_per_m2": 2.95, "asymmetry": 0.11, "Vzz_axis": "along ⟨110⟩ (towards a neighbouring Mg)", "isotope": "63Cu", "quadrupole_coupling_size_MHz": 15.7, "highest_NQR_line_MHz": 7.87}}}, "ground_state": {"method": "r²SCAN", "program": "dft", "energy_above_hull_meV_per_atom": 57, "magnetic_order": "none"}, "notes_on_the_results": {"notes": ["By Löwdin's projections, Cu2's d orbitals hold 9.82 electrons, and dxy + dx²−y² − (dxz + dyz)/2 − dz² is 0.00, with z along the axis of Vzz. These counts move charge from anions to cations, so they compare only between sites with like neighbours, and to about 0.03 electron. A positive imbalance makes Vzz more positive, but uneven p orbitals, which aren't counted, often outweigh it."]}, "run_times": {"this_property": ["r²SCAN single point with electric field gradients, 2 runs (8 atoms): 13 s (2,000 k-points) and 22 s (16×16×16 k-mesh) on 4 vCPUs (AMD EPYC).", "r²SCAN single point (8 atoms, 1,024 k-points): 12 s on 4 vCPUs (AMD EPYC).", "Together these used 3.1 vCPU-minutes."]}}